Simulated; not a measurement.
{"formula": "HfZr5N6", "space_group": "C2/m", "property": "optical response and colour of a metal", "method": {"name": "r²SCAN", "program": "dft", "known_error": "In our tests on 21 metals, its reflectance near 633 nm missed the measured one by 4 percentage points in the median, but by 19 to 28 in copper, TiN and AuAl₂, and in an earlier test by 38 in VN."}, "notes": ["The spectrum is that of independent particles, without local fields or spin–orbit coupling. The free electrons' damping isn't calculated, but taken as 0.1 eV. The transitions between bands are smeared by 0.1 eV, and their lifetimes, which would smooth peaks and dips, are left out.", "A reflectance is a flat surface's at normal incidence, and the colour is that of its mirror reflection in daylight. They and ε are means over polarisations. The film is free-standing and has that mean ε, and the sunlight is AM1.5G. The sphere is far smaller than the wavelength, and a value for a range is a mean over photon energy.", "The lowest plasmon is taken as the first energy at which ε₁ rises through zero with an ε₂ under 2, or under 5 if that zero is sharp. The strongest peak of energy loss can lie far higher."], "values": {"unscreened_plasma_energy_of_free_electrons_eV": 7.72, "least_unscreened_plasma_energy_over_polarisations_eV": 7.55, "polarisation_of_plasmon_and_onset": "none, as they are those of the mean ε", "lowest_plasmon_eV": 3.3, "interband_onset_eV": null, "width_of_clear_window_above_plasmon_eV": 0.16, "reflectance_percent": {"450 nm": 82, "550 nm": 93, "633 nm": 95, "650 nm": 95}, "permittivity_at_633_nm": {"ε1": -15, "ε2": 1.5}, "interband_ε2": {"0.5 eV": 37, "0.75 eV": 9.8, "1 eV": 4.0, "1.25 eV": 2.1, "1.5 eV": 1.3, "2 eV": 0.72, "3 eV": 0.68, "5 eV": 3.5}, "plasmonic_quality_−ε1/ε2_at_633_nm": 9.6, "colour_CIELAB": {"L*": 97, "a*": -2, "b*": 8, "C*": 8}, "sunlight_absorbed_by_an_opaque_piece_percent": 10, "daylight_through_a_10_nm_film_percent": 65, "width_of_hyperbolic_range_eV": 0.0, "absorption_of_a_small_sphere_in_water_um2_per_um3": {"400 to 700 nm": 70, "700 to 1350 nm": 0.57}, "mean_interband_ε2_from_800_to_2500_nm": 7.4}, "structure": {"cell": {"a": 5.607, "b": 9.709, "c": 5.603, "beta": 109.46}, "sites": [["Hf", "2a", 0, 0, 0], ["Zr", "2d", 0, 0.5, 0.5], ["Zr", "4g", 0, 0.3328, 0], ["Zr", "4h", 0, 0.1677, 0.5], ["N", "4i", 0.2456, 0, 0.7536], ["N", "8j", 0.2458, 0.1638, 0.246]], "relaxed_in": "r²SCAN", "starting_structure": "a calculated one from the Alexandria database"}, "ground_state": {"method": "r²SCAN", "program": "dft", "energy_above_hull_meV_per_atom": 27, "magnetic_order": "none"}, "notes_on_the_results": {"notes": ["The free electrons' plasma energy is 7.72 eV (7.9 at 44° from a, 7.7 along b and 7.5 at 25° from c). With the transitions between bands, the lowest plasmon lies at 3.30 eV, where the mean ε₁ rises through zero and ε₂, with the free electrons' part, is 1.0.", "The mean ε₂ of the transitions between bands is already over 1 at 0.3 eV, the lowest energy that is looked at, so no onset is given. But it falls under 1 higher up. Counting only energies below 5 eV, it stays there longest from 1.65 eV, and that stretch ends at 3.45 eV. It stays under 1 from the plasmon up to 3.45 eV, which is a clear window of 0.16 eV.", "Between 0.5 and 5 eV, a small sphere of it in water absorbs with its most prominent peak at 2.79 eV, where its cross-section for each volume is 325 μm² per μm³ and ε is −3.5 + 0.88i. The sphere's plasmon needs ε₁ near −3.5 and a small ε₂."]}, "run_times": {"this_property": ["r²SCAN single point with independent-particle optics (12 atoms, 8×8×8 k-mesh, 77 empty bands): 35 min on 16 vCPUs (AMD EPYC)."]}}